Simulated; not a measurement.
{"formula": "SrAg2RhF8", "space_group": "P2/m", "property": "orbital make-up of the electronic states", "method": {"name": "r²SCAN, with Löwdin's projections of the states", "program": "our DFT code", "known_error": "In our tests on 61 crystals, our DFT code and VASP agreed within 0.05 eV on a centre and 1 point on a share nine times in ten, but another choice of orbitals often changes a share by 10 to 60% of itself, and typically moves a centre by 0.1 eV, or by 0.3 for an early metal's d and 0.7 for a metal's p."}, "notes": ["Our DFT code projects the states on free atoms' orbitals, made orthogonal by Löwdin's method, and our own script averages over energy, so counts and shares are approximate.", "A shell's centre is the mean energy of the middle 80% of its filled states, over all its element's atoms, and its marks are the means around their 10% and 90% points. Its count includes its share of the bonds, so a formally empty shell has one too.", "What a shell has below the lowest energy that is counted, as in the 2s bands of N, O and F, is left out, so its count can be short.", "Energies are from the Fermi level, and states are counted down to −12 eV. A shell may have gaps between its marks, so its centre is a mean and needn't be a level. Weight in a distant band can pull a mark far out, and the centre too.", "Densities of states are of both spins, and are converged to about 5%, except beside narrow peaks and in dips. Those at the Fermi level are averaged over about 0.1 eV, so beside a steep edge they take in its tail.", "The rest of the states lies in shells that aren't named, such as most elements' outer s, or in no orbital, as between the atoms. Most metals' empty p shells aren't projected on, so their neighbours' counts and shares take in part of that weight.", "The empty d shell of Sr is projected on for the shares, and not for the counts.", "The d shell of Sr is wide enough to take in part of the neighbours' states, so its weight at the Fermi level can be too high.", "The remaining notes are on the crystal's structure and ground state.", "Without a U, r²SCAN can turn an insulating oxide or halide with moments into a metal.", "r²SCAN can give a metal moments that are too large, or that the real one lacks, and can choose the wrong order."], "structure": {"cell": {"a": 4.327, "b": 7.298, "c": 5.44, "beta": 96.98}, "sites": [["Ag", "2i", 0, 0.2566, 0], ["Sr", "1g", 0.5, 0, 0.5], ["Rh", "1h", 0.5, 0.5, 0.5], ["F", "2m", -0.0051, 0, 0.2472], ["F", "2n", 0.1096, 0.5, 0.281], ["F", "4o", 0.4109, 0.2957, 0.7183]], "relaxed_in": "r²SCAN", "starting_structure": "a calculated one from the Alexandria database"}, "values": {"filled_shells": {"Ag 4d": {"electrons_per_atom": 9.7, "centre_eV": -1.6, "lower_mark_eV": -3.8, "upper_mark_eV": -0.7}, "Rh 4d": {"electrons_per_atom": 6.9, "centre_eV": -2.53, "lower_mark_eV": -6.4, "upper_mark_eV": -0.3}, "F 2p": {"electrons_per_atom": 5.6, "centre_eV": -4.17, "lower_mark_eV": -6.0, "upper_mark_eV": -2.1}}, "states_at_the_fermi_level_per_eV_per_atom": 0.36, "mean_states_per_eV_per_atom_in_ranges_from_the_fermi_level": {"−1.5 to 0 eV": 0.94, "−0.3 to 0 eV": 0.46, "0 to 0.3 eV": 0.27, "0 to 1.5 eV": 0.055}, "shares_at_the_fermi_level_percent": {"Rh 4d": 36, "Ag 4d": 34, "F 2p": 28, "the rest": 2}, "states_at_the_fermi_level_per_eV_per_atom_of_its_element": {"Ag 4d": 0.75, "Sr 4d": 0.008, "Rh 4d": 1.56, "F 2p": 0.15}}, "ground_state": {"method": "r²SCAN", "program": "our DFT code", "energy_above_hull_meV_per_atom": 34, "magnetic_order": "ferromagnetic"}, "notes_on_the_results": {"notes": ["Within 1.5 eV of the Fermi level the density of states, per eV and atom and averaged over about 0.1 eV, is highest (1.81) at the lower end of that range. Within 1.5 eV of the Fermi level it is lowest (0.000) at +1.30 eV.", "The remaining notes are on the crystal's structure and ground state.", "The ground state's Fermi level lies about 0.3 eV below a gap of about 2.0 eV, with 1 hole between them for every 12 atoms."]}, "run_times": {"this_property": ["Our DFT code, r²SCAN single point with density of states, 2 runs (12 atoms, 280 k-points, 1,620-point k-mesh for the density of states, spin-polarised): 65 to 70 s each on 16 vCPUs (AMD EPYC).", "Of these, the runs added for the analysis of the shells (methods run: r²SCAN) used 19 vCPU-minutes.", "Of these, the runs added for the analysis of the Fermi level (methods run: r²SCAN) used 17 vCPU-minutes.", "A calculation may also rest on runs that weren't added for it."]}}